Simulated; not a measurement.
{"formula": "CsSr2PuO5", "space_group": "Immm", "property": "refractive index and optical absorption", "method": {"name": "r²SCAN by independent particles, moved to HSE06's gap, without excitons, local fields, phonons or spin–orbit coupling", "program": "dft", "known_error": "We have no test on magnets, and in our tests on 54 other crystals with direct gaps over 1.2 eV, it missed the refractive index measured below the gap by 3% on average."}, "notes": ["Spin–orbit coupling, which is left out, splits a partly filled f shell, and may change the gap and this spectrum markedly.", "The onsets share the error of HSE06's gap. We have no test on such magnets, and in our tests on four magnetic dioxides of actinides HSE06 missed the measured gap by 0.3 eV on average.", "The remaining notes are on the crystal's structure and ground state.", "A partly filled 5f shell has several states in r²SCAN, and a calculation can end in one that is up to 0.1 eV per atom above the lowest, with another gap and another ranking of the magnetic orders.", "r²SCAN puts the filled 5f levels of plutonium too high and the empty ones too low, so the real gap may be much wider than r²SCAN's, as it was by 1.5 to 2 eV in our tests of three dioxides.", "With spin–orbit coupling a gap in r²SCAN is usually too narrow, so it needn't be nearer the real one than the gap without.", "r²SCAN can choose the wrong magnetic order, or give one to a crystal that really has none."], "caution": "Some of these results are doubtful; see the notes after them.", "values": {"refractive_index_at_long_wavelengths": 1.9, "electronic_permittivity": 3.63, "refractive_index_at_589_nm": 1.94, "refractive_index_at_589_nm_by_polarisation": {"along a": 1.9, "along b": 1.92, "along c": 2.01}, "birefringence_at_long_wavelengths": 0.102, "birefringence_at_589_nm": 0.11, "abbe_number": 30, "onset_of_direct_absorption_at_1_per_μm_eV": 3.33, "onset_above_band_gap_eV": 0.44, "onset_of_direct_absorption_at_10_per_μm_eV": 5.3, "direct_absorption_at_589_nm_per_μm": 0, "efficiency_of_an_ideal_solar_cell_0.5_μm_thick_by_direct_absorption_percent": 1.3}, "structure": {"cell": {"a": 4.369, "b": 6.469, "c": 11.583}, "sites": [["Cs", "2a", 0, 0, 0], ["Sr", "4j", 0.5, 0, 0.2763], ["Pu", "2c", 0.5, 0.5, 0], ["O", "2d", 0.5, 0, 0.5], ["O", "8l", 0, 0.2152, 0.362]], "relaxed_in": "r²SCAN", "starting_structure": "a calculated one from the Alexandria database"}, "ground_state": {"method": "r²SCAN", "program": "dft", "energy_above_hull_meV_per_atom": 3, "magnetic_order": "antiferromagnetic", "kind_of_order_is_decided_in_this_method": false}, "notes_on_the_results": {"notes": ["Every transition is moved up by 1.79 eV, which makes the least direct gap 2.97 eV, as in HSE06. The band gap in HSE06 is 2.89 eV, and without phonons nothing is absorbed between the two.", "The transition across r²SCAN's least direct gap is forbidden or nearly so: its Kane energy 2|p|²/m is under 0.01 eV. No transition at that point up to 3.0 eV higher has a mean Kane energy of 1 eV.", "Direct absorption that is under 1 per μm, but can still matter in a thick piece, begins at the least direct gap of 2.97 eV.", "Some polarisation reaches 1 per μm at 3.29 eV, but from 3.40 to 3.65 eV none does, and only at 4.32 eV do they all. By axis, it is first reached at 3.66 eV along a, 3.33 eV along b and 3.30 eV along c. In between, the strongest absorption falls back to 0.40 per μm, at 3.42 eV.", "Up to 10 eV, the mean ε₂, smoothed by 0.1 eV, has 6 peaks, of which the lowest in energy and the most prominent are 0.30 at 3.8 eV, 3.7 at 6.5 eV, 4.0 at 7.0 eV and 4.4 at 7.5 eV.", "Sunlight (AM1.5G) offers 2.5 mA/cm² above the band gap of 2.89 eV, of which a film 500 nm thick on a mirror, with no reflection at its front, absorbs 0.6 by direct transitions. With only the radiative loss of a perfect absorber with that gap, a film's efficiency would be 1.3%. That is as uncertain as the absorption near the edge.", "The shift exceeds the gap that it corrects, so the strength of the absorption near the edge is uncertain. Where that absorption is strong, the index is uncertain too, even at long wavelengths. In a magnet one shift for all transitions is crude, and those within an ion's own shell, which colour many such crystals, are missing. Its magnetic order, with its orbitals, has less symmetry than the given structure, and so adds to any difference between polarisations. Domains, or warmth, would average that part out. With Pu, spin–orbit coupling could lower the edge by anything from almost nothing to about 1.2 eV, and no value from this spectrum is corrected for that. If p, d or f levels of Pu form a band edge, spin–orbit coupling mixes them, which can brighten a weak or forbidden transition, though not one that parity forbids, and can shrink the spread between polarisations. r²SCAN misplaces the f levels of Pu, so the transitions from or to them are unreliable.", "The order of its spins splits polarisations that the given structure makes alike, so the spread of the onsets is unsure, and the birefringence may owe something to that order.", "A weaker band lies below the main absorption, and the onset at 1 per μm may be either's.", "The remaining notes are on the crystal's structure and ground state.", "The ground state's moments on plutonium are the spins alone, without the orbital moments that spin–orbit coupling brings. The real moments on plutonium, and their order, may be quite different, or they may vanish.", "The magnetic order is undecided, since the lowest states are too close to rank with confidence.", "In its magnetic order, a distortion strains the crystal by up to 0.7% and shifts atoms by up to 0.05 Å, which is averaged out in the structure that is given."]}, "run_times": {"this_property": ["HSE06 single point with band energies, 2 runs (18 atoms, 25 k-points, bands at 6 k-points, spin-polarised): 8.3 to 10 min each on 16 vCPUs (Intel Xeon).", "PBEsol+U single point, 2 runs (18 atoms, 15 k-points, spin-polarised): 7 to 12 s each on 4 vCPUs (AMD EPYC).", "PBEsol+U search for the lowest filling of the orbitals (18 atoms, 15 k-points, spin-polarised, light settings): 79 s on 4 vCPUs (Intel Xeon).", "r²SCAN single point with independent-particle optics, 2 runs (18 atoms, 135 k-points, spin-polarised): 47 s (1 k-point for the optics, 69 empty bands) and 16 min (109 empty bands, k·p interpolation between the k-points) on 16 vCPUs (Intel Xeon).", "Together these used 9.5 vCPU-hours."]}}